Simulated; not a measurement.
{"formula": "BaPtBi", "space_group": "P6_3/mmc", "property": "magnetic ordering temperature, exchange couplings and magnons", "method": {"name": "r²SCAN linear response, with a classical Monte Carlo", "program": "The DFT code and UppASD 6.0.2"}, "notes": ["The spins are turned slightly, with all the electrons free to relax, and the energy is mapped on E = −Σ J e·e over pairs of unit vectors, so a positive J favours parallel spins.", "The model leaves out anisotropy, which can hold a collinear order against a small gain.", "The Curie–Weiss temperature is much rougher than an ordering temperature, and can have the wrong sign where couplings compete.", "A coupling's neighbours are the number of such pairs that an atom of its first site has, on average.", "The values leave out spin–orbit coupling."], "caution": "Some of these results are doubtful; see the notes after them.", "structure": {"cell": {"a": 4.698, "c": 9.689}, "sites": [["Ba", "2a", 0, 0, 0], ["Pt", "2c", "1/3", "2/3", 0.25], ["Bi", "2d", "1/3", "2/3", 0.75]], "relaxed_in": "r²SCAN+rVV10", "starting_structure": "a calculated one from the Alexandria database"}, "values": {"curie_temperature_K": null, "mean_field_temperature_K": 38, "curie_weiss_temperature_K": 38, "model_keeps_the_order": false, "magnon_bandwidth_meV": null, "mean_spins_with_what_they_induce_μB": {"Pt": 0.26}, "chief_couplings": [{"pair": "Pt–Pt", "distance_Å": 4.7, "neighbours": 6, "J_meV": 1.19}, {"pair": "Pt–Pt", "distance_Å": 5.55, "neighbours": 6, "J_meV": 0.1}, {"pair": "Pt–Pt", "distance_Å": 8.14, "neighbours": 6, "J_meV": 0.19}, {"pair": "Pt–Pt", "distance_Å": 9.4, "neighbours": 6, "J_meV": 0.16}]}, "ground_state": {"method": "r²SCAN+rVV10", "program": "dft", "energy_above_hull_meV_per_atom": 22, "magnetic_order": "ferromagnetic", "kind_of_order_is_decided_in_this_method": false}, "notes_on_the_results": {"notes": ["No d or f shell in it has a moment of over 0.25 μB, so the model takes the atoms with the largest moments for its spins. Such moments needn't act as rigid spins, so its temperatures may be far off.", "In this calculation it is a metal. The moment on Bi (0.11 μB) counts as induced, and not as a spin. Induced moments are by Hirshfeld's partitioning.", "All of one atom's couplings add up to: Pt +9.76 meV. The model fades them out between 12 and 24 Å, and each sum is of the faded ones, though the chief couplings are given whole.", "Cooled in UppASD, the model ends in a spiral with a period of about 39 Å, 0.04 meV per spin below this order. That gain is 0.8% of the cooled state's energy. In that state the Pt–Pt pairs at 5.55 Å that are parallel in this order have a mean cosine of +0.71, and the Pt–Pt pairs at 12.65 Å that are parallel in this order have a mean cosine of 0.00.", "In a classical Monte Carlo (UppASD) the cooled state orders at 27 K, against 38 K in mean field. Since that state isn't the collinear order that was calculated, only the mean-field figure, which is nearly the same for both, is given as a value. Moments this small change their size as they turn, which the model leaves out, so the temperatures may be wrong by a factor of two or more.", "The response is on a k-mesh of 605 points, with a smearing of 0.1 eV.", "A metal's distant couplings converge slowly. In our test on 142 metals of up to 16 atoms, by the force theorem, a k-mesh 1.5 times as fine, with the couplings faded out by 36 Å, changed the mean-field temperature by a median 1%. It changed those stiffnesses and magnon speeds that we would give as values by a median 3%, and one in ten by over 14%, and it reversed the order's stability against small turns in 9 of the metals.", "The remaining notes are on the crystal's structure and ground state.", "Another structure of this formula, one built by analogy with a form of BaPtSb, in space group P-6m2, lies 12 meV per atom below the crystal.", "The magnetic order is undecided, since the lowest states are too close to rank with confidence. DFT often gives a metal weak moments that the real one lacks, so this one's may not be real."]}, "run_times": {"this_property": ["r²SCAN single point (6 atoms, 108 k-points, spin-polarised, light settings): 13 s on 4 vCPUs (Intel Xeon).", "r²SCAN single point with exchange couplings (6 atoms, 605 k-points, spin-polarised): 11 min on 8 vCPUs (Intel Xeon).", "UppASD, classical Heisenberg Monte Carlo temperature scan with the model's ground state (2 spins and 640 couplings per cell, supercells of some thousands of spins): 5.8 min on 2 vCPUs (AMD EPYC).", "Together these used 1.7 vCPU-hours."]}}